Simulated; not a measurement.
{"formula": "Gd2Mo2C3", "space_group": "C2/m", "property": "magnetic moments under pressure", "method": {"name": "r²SCAN, from cells of slightly less and more volume with the shape and atoms relaxed, at 0 K", "program": "dft", "known_error": "In our tests of r²SCAN on three strongly magnetic metals, the net moment's fall with pressure was within 12% of the measured one in two of them, but three times too small in YFe₂, and in 29 crystals whose d ln m/d ln V was 1 or more, another meta-GGA found no magnetic order in half, and typically differed by a factor of two in the rest."}, "notes": ["The remaining notes are on the crystal's structure and ground state.", "r²SCAN can choose the wrong magnetic order in a metal."], "caution": "The crystal's structure or ground state is in some doubt; see the notes after the results.", "structure": {"cell": {"a": 11.896, "b": 3.365, "c": 5.773, "beta": 113.6}, "sites": [["Gd", "4i", 0.3917, 0, 0.1809], ["Mo", "4i", 0.1587, 0, 0.3238], ["C", "2a", 0, 0, 0], ["C", "4i", 0.2497, 0, 0.73]], "relaxed_in": "r²SCAN", "starting_structure": "a measured one from the Crystallography Open Database"}, "values": {"log_moment_slope_with_log_volume": 0.02, "hydrostatic_bulk_modulus_GPa": 155}, "ground_state": {"method": "r²SCAN", "program": "dft", "energy_above_hull_meV_per_atom": 0, "magnetic_order": "antiferromagnetic"}, "notes_on_the_results": {"notes": ["With 2% less and more volume (steps of 0.02 in ln V), and the shape and atoms relaxed, in the same magnetic order, the pressure changes by +3.23 and −2.96 GPa, which is a bulk modulus of 155 GPa. Each 1% of volume changes a by 0.29%, b by 0.40% and c by 0.38%, and the angles too.", "The integral of the spin density's size, which is 2.11 μB per atom, changes by −0.03% when squeezed and by +0.04% when stretched, so d ln m/d ln V is 0.02.", "The remaining notes are on the crystal's structure and ground state.", "Learned potentials relaxed some other structures of this formula and put them higher, and DFT didn't calculate them, so one may still be lower."]}, "run_times": {"this_property": ["r²SCAN relaxation in a fixed cell, 7 runs (14 atoms, 540 k-points, spin-polarised): from 40 s (2 steps) to 79 s (4 steps) on 16 vCPUs (AMD EPYC), summing to 6.9 min."]}}